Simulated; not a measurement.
{"formula": "CoRh6Pd", "space_group": "C2/m", "property": "magnetocrystalline anisotropy and orbital moments", "method": {"name": "r²SCAN with spin–orbit coupling, in the projected form, by second variation, summed by tetrahedra", "program": "dft", "known_error": "On 20 ferromagnetic metals in our tests, given their measured structures and orders, it had the measured easy direction for 16 and the anisotropy constant within a factor of two for 10, but another order can reverse its sign. r²SCAN has no unique form for spins that can tilt. On 60 random magnets with small cells, in the DFT code but with smearing, older PAW data and coarser k-meshes, the spin–orbit part in its multicollinear form, which we trust less, differed from the projected form's by a median of 21%, and had the other sign for 6. In the projected form, second variation came within 10% of self-consistent runs for 56 of the 58 of those that had both."}, "notes": ["These values belong to the calculated collinear order, which may well not be the real one, and another order would have others.", "The anisotropy is for 0 K, and includes the dipolar energy. We haven't tested the orbital moments against measurements.", "An element's sites are numbered as they come in the structure.", "The remaining notes are on the crystal's structure and ground state.", "r²SCAN puts the magnetic metals Cr, Fe and Co too low in energy beside many of their compounds, so one that has been made can seem unstable, most of all where that element is among its competing phases.", "r²SCAN can give a metal moments that are too large, or that the real one lacks, and can choose the wrong order."], "caution": "The crystal's structure or ground state is in some doubt; see the notes after the results.", "values": {"anisotropy_constant_MJ_per_m3": 0.33, "anisotropy_energy_meV_per_magnetic_atom": 0.23, "easy_axis": "[0.38 0 1]", "hard_axis": "b", "direction_is_clear_of_the_k_point_error": true, "orbital_moments_μB": {"spins along [0.38 0 1]": {"Co": 0.091, "Rh1": 0.021, "Rh2": 0.023, "Rh3": 0.013}, "spins along [1 0 0.03]": {"Co": 0.088, "Rh1": 0.022, "Rh2": 0.022, "Rh3": 0.023}}}, "structure": {"cell": {"a": 8.473, "b": 3.794, "c": 7.575, "beta": 116.56}, "sites": [["Co", "2a", 0, 0, 0], ["Rh", "4i", 0.2465, 0, 0.3672], ["Rh", "4i", 0.2517, 0, 0.8808], ["Rh", "4i", 0.4976, 0, 0.7576], ["Pd", "2c", 0, 0, 0.5]], "relaxed_in": "r²SCAN", "starting_structure": "a calculated one from the Alexandria database"}, "ground_state": {"method": "r²SCAN", "program": "dft", "energy_above_hull_meV_per_atom": 53, "magnetic_order": "antiferromagnetic", "kind_of_order_is_decided_in_this_method": false}, "notes_on_the_results": {"notes": ["In the calculated order, spins are parallel out to 4.64 Å, and opposed in half of the Co–Co pairs at 7.09 Å and in half at 7.58 Å. The real crystal's pattern can be another.", "Spin–orbit coupling is added to the collinear state by second variation. In r²SCAN the spin moments within atomic spheres are Co ±2.28, Rh1 ±0.23, Rh2 ±0.38, Rh3 ±0.32 μB. The magnetic atoms are taken to be those of Co.", "The easiest direction is [0.38 0 1]. Spins along [1 0 0.03] cost 0.227 meV per magnetic atom more, and along b, the hardest, 0.280. The barrier between the first two is K = 0.334 MJ/m³, to within about 0.034 from the k-points and how they are summed.", "In meV per magnetic atom, the energy along [1 0 0.03] less that along [0.38 0 1] is made of +0.284 from spin–orbit coupling in second variation with smearing, +0.008 from removing the smearing and −0.065 from the dipolar fields between the atoms (without a sample's shape). Half the change in each element's spin–orbit energy is Co +0.108, Rh +0.246, Pd −0.082. That splits what two elements cause together equally between them, and would add up to the first part if second order were exact.", "Orbital moments are means over a site's atoms, projected on orthogonalised (Löwdin) atomic orbitals, in second variation, and positive where parallel to the atom's spin.", "The dipolar part is summed over the spin density of the run without spin–orbit coupling. It leaves out each atom's field on itself, taking an atom to be all the points that lie nearest to it.", "In its projected form, r²SCAN sees the spin density only along the direction that is being tested, so a tilt of the spins away from that direction has no exchange field.", "The finest k-mesh has 6,075 points. The directions' energies are summed on it by tetrahedra, which have no smearing but converge more slowly with the k-mesh. The density, the spin and orbital moments and the elements' shares have a Gaussian smearing of 0.1 eV. The PAW data and the cutoff, of 561 eV, are the defaults of the DFT code.", "The remaining notes are on the crystal's structure and ground state.", "The magnetic order is undecided, since the lowest states are too close to rank with confidence."]}, "run_times": {"this_property": ["r²SCAN single point (16 atoms, 225 k-points, spin-polarised): 69 s on 8 vCPUs (Intel Xeon).", "NumPy and SciPy, dipolar sum over the spin density: 7 s on 8 vCPUs (Intel Xeon).", "r²SCAN single point with force-theorem magnetic anisotropy, continued from the converged state, 2 runs (16 atoms, 225 k-points, spin-polarised): 10 min (1,800-point k-mesh for the non-self-consistent bands) and 26 min (6,075-point k-mesh for the non-self-consistent bands) on 8 vCPUs (Intel Xeon).", "Together these used 5.0 vCPU-hours."]}}